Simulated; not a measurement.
{"material": "amorphous Si₃N₄", "defect": "Sn in place of Si", "method": "These results are calculated by density functional theory, in the hybrid HSE06 unless a key names another functional. The film is modelled by 6 periodic cells, with no surface, which were chosen from 32 for a low energy, a wide gap and few dangling bonds. First learned NEP potentials quenched them from the melt at about 20 K/ps and a chosen density, with springs against gas molecules, and the learned PET-MAD-S 1.6 annealed those. r²SCAN then aged each by keeping whichever of over 100 local disturbances lowered it, and r²SCAN+rVV10 relaxed it to zero stress. Plain r²SCAN then relaxed its atoms once more. Each site is a random Si atom of a cell. The film only relaxes about the defect, and isn't melted or annealed with it, so an impurity that was there during growth may be bonded otherwise. Our plane-wave PAW DFT code relaxed each charge at fixed volume and spin, first in r²SCAN (500 eV) from distorted starts and from the neighbouring charges' structures, and then in HSE06 (450 eV) from the best of those, at Γ. Spin–orbit coupling and zero-point motion are left out. Charged cells have Kumagai and Oba's correction, and vertical levels that of Gake et al., both in our own code, with the film's dielectric constants from perturbation theory in r²SCAN, at Γ in one to three of its cells.", "known_error": "In our tests, mostly on vacancies, H and main-group guests in oxides and nitrides, a site's thermodynamic level in HSE06 moved by 0.05 eV in VASP at the same structures (root mean square), by 0.2 in a cell four times as large, and by 0.2 with 60% more starts, which moved a mean of six sites by 0.1. Most hardly moved, and a few by 1 eV or more. Those starts moved HSE06's vertical levels by 0.4 eV, and formation energies in both HSE06 and r²SCAN by 0.2, apart from two sites in Si₃N₄. Where we compared them, HSE06's gaps of such cells lay from about 1.5 eV under measured ones (SiO₂ and AlN) to about 1 over (Nb₂O₅), so whether a level near an edge is in a real film's gap isn't settled.", "check_against_measurements": "We found no measured level of an identified defect in an amorphous nitride. In HSE06, eleven vertical levels in amorphous oxides were 0.9 eV from measured absorption, photoemission and detrapping energies (root mean square), which misses our bar of 0.6, though an absorption also has the attraction that these leave out. The error in a change was 1.2 eV, against 2.1 for predicting none. HSE06's thermodynamic levels in two silicate glasses failed against redox potentials in melts: under 80% of pairs were in order, and changes were worse than predicting none. A melt compensates each charge and these cells don't, and the errors follow the defect's charge, by about 1 eV for each unit.", "definitions": "A level is the Fermi level at which two relaxed charges are equal in energy, whatever barrier lies between them. A vertical level keeps the atoms of its first charge, and has no attraction between electron and hole. Each method's edges are its own highest filled and lowest empty levels of the same cell with nothing added. They can be tail states, and they and the film's own traps can lie on the miscoordinated atoms that a fast quench leaves. U is the level at which a charge gains an electron less that at which it loses one. It is given only at sites where every carrier is on or beside the defect, and the spin on the Sn changes in both steps with no bond between anions made or broken, so its mean needn't be the difference of the mean levels. A carrier counts as spread if under about half of it lies in a sphere of 15 atoms' volume. So small a cell can't hold a shallow, hydrogen-like state. A state with no unpaired electron is spin-restricted. Each method has its own state of each charge, which is the lowest that it found, except that one with a spread carrier has to be 0.7 eV lower to count, and one with a carrier trapped elsewhere 0.5 eV. Charges that weren't tried can be lower, as the film itself can trap further carriers. A bond is any contact within 0.45 Å of the covalent radii's sum that no third atom bridges at over 80°. Formation energies have the Fermi level at the method's own valence edge, and exchange atoms with grey Sn and Si. They leave out what the glass itself gained, where undoing the defect shows a gain. If the Sn held all the change, its formal valence would be the charge plus 4. An atom's spin or share is that in its Voronoi cell.", "charges_tried": ["+1", "0", "−1", "−2"], "site": "2 of 6", "place_angstrom": [9.95, 3.58, 0.15], "bonds_of_the_Si_that_was_there_in_r2scan": "N at 1.71, N at 1.75, N at 1.75, N at 1.80 Å", "the_host_cells_atoms_by_number_of_bonds_in_r2scan": {"N": {"2": 1, "3": 60, "4": 3}, "Si": {"4": 46, "5": 2}}, "structure_before_relaxing_made_from_the_r2scan_host": {"lattice_angstrom": [[10.619, -0.158, -0.106], [-0.158, 10.69, -0.141], [-0.106, -0.141, 10.479]], "positions_angstrom": {"N1": [0.55, 4.46, 7.62], "N2": [4.6, 6.64, 1.6], "N3": [0.06, 0.04, 9.48], "N4": [8.17, 7.61, 5.54], "N5": [5.01, 1.41, 7.91], "N6": [9.99, 6.92, 7.73], "N7": [3.79, 0.19, 2.84], "N8": [1.54, 6.43, 2.78], "N9": [5.34, 2.45, 2.53], "N10": [9.63, 4.79, 9.61], "N11": [8.57, 9.39, 0.23], "N12": [2.85, 2.61, 3.83], "N13": [8.96, 4.4, 1.33], "N14": [6.06, 8.9, 1.23], "N15": [9.39, 5.34, 3.94], "N16": [0.97, 1.73, 7.36], "N17": [8.9, 1.53, 7.37], "N18": [7.3, 2.91, 9.3], "N19": [1.65, 4.62, 5.12], "N20": [2.07, 8.1, 8.61], "N21": [0.48, 9.07, 1.73], "N22": [0.34, 3.34, 2.8], "N23": [2.88, 5.61, 7.9], "N24": [4.03, 3.67, 6.18], "N25": [1.42, 6.94, 6.08], "N26": [4.28, 9.87, 5.14], "N27": [3.47, 9.45, 0.34], "N28": [5.15, 1.53, 4.97], "N29": [1.36, 10.52, 4.1], "N30": [-0.05, 8.21, 4.43], "N31": [8.09, 2.64, 3.16], "N32": [10.11, 2.69, 4.92], "N33": [9.4, 1.93, 0.3], "N34": [3.03, 3.09, 8.62], "N35": [6.72, 2.96, 6.47], "N36": [8.3, 8.12, 2.8], "N37": [1.63, 1.11, 1.49], "N38": [6.93, 7.29, 7.66], "N39": [3.98, 5.3, 3.74], "N40": [2.85, 8.22, 4.15], "N41": [4.43, 7.19, 9.51], "N42": [4.89, 9.41, 8.45], "N43": [5.58, 4.73, 8.1], "N44": [5.77, 7.71, 4.06], "N45": [2.2, 6.57, 0.4], "N46": [4.1, 1.62, 0.25], "N47": [9.72, 0.06, 5.54], "N48": [6.36, 5.55, 5.37], "N49": [7.35, 0.08, 9.34], "N50": [6.81, -0.2, 6.52], "N51": [6.74, 5.3, 2.7], "N52": [0.83, 9.57, 6.78], "N53": [9.88, 0.44, 2.74], "N54": [7.0, 0.95, 1.13], "N55": [2.98, 3.95, 1.55], "N56": [4.83, 7.48, 6.45], "N57": [7.17, 5.92, -0.07], "N58": [9.87, 6.99, 0.83], "N59": [8.34, 4.55, 7.32], "N60": [5.41, 4.22, 0.36], "N61": [8.78, 9.35, 7.65], "N62": [2.68, 0.18, 8.81], "N63": [6.59, 10.54, 3.47], "N64": [0.72, 2.88, 10.04], "Si65": [0.19, 9.79, 5.16], "Si66": [4.62, 8.1, 0.63], "Si67": [0.58, 10.62, 2.52], "Si68": [3.36, 0.32, 1.18], "Si69": [1.91, 2.86, 2.38], "Si70": [5.16, 2.37, 6.41], "Si71": [6.01, 0.01, 8.06], "Si72": [3.22, 4.07, 4.69], "Si73": [8.54, 7.73, 7.23], "Si74": [5.89, 0.03, 5.09], "Si75": [6.84, 1.52, 2.72], "Si76": [4.31, 8.19, 5.04], "Si77": [7.69, 1.59, 10.31], "Si78": [8.51, -0.06, 6.72], "Si79": [5.98, 5.63, 1.19], "Si80": [5.6, 5.83, 3.87], "Si81": [3.21, 9.35, 9.07], "Si82": [0.13, 4.29, 4.31], "Si83": [1.45, 7.29, 4.33], "Si84": [6.7, 8.83, 2.92], "Si85": [3.69, 1.57, 9.02], "Si86": [9.71, 1.98, 3.33], "Si87": [8.93, 9.93, 9.21], "Si88": [8.23, 4.39, 2.87], "Si89": [1.65, 5.39, 6.66], "Si90": [4.47, 3.08, 1.15], "Si91": [3.94, 4.32, 7.79], "Si92": [1.3, 3.11, 8.44], "Si93": [10.22, 1.64, 6.21], "Si94": [6.99, 10.07, 0.37], "Si95": [4.25, 1.71, 3.57], "Si96": [9.39, 8.5, 1.46], "Si97": [3.05, 5.73, 2.02], "Si98": [9.09, 7.19, 4.14], "Si99": [6.51, 7.19, 5.89], "Si100": [0.37, 1.46, 0.15], "Si101": [1.14, 0.17, 8.07], "Si102": [8.85, 5.76, 0.32], "Si103": [7.93, 2.86, 7.65], "Si104": [2.77, 6.66, 9.3], "Si105": [0.94, 7.31, 1.36], "Si106": [5.31, 7.75, 8.09], "Si107": [6.71, 4.64, 6.7], "Si108": [2.96, 9.94, 4.0], "Si109": [6.38, 4.36, 9.57], "Si110": [0.9, 7.96, 7.35], "Si111": [9.78, 5.19, 8.0], "Sn112": [9.95, 3.58, 0.15]}}, "gap_in_hse06_ev": 4.48, "gap_in_r2scan_ev": 3.59, "levels": [{"charges": "+1/0", "above_valence_edge_in_hse06_ev": 0.13, "below_conduction_edge_in_hse06_ev": 4.35, "above_valence_edge_in_r2scan_ev": -0.35, "notes_on_hse06": ["Here the spin changes on the atoms beside the Sn, and hardly on the Sn itself."]}, {"charges": "0/−1", "above_valence_edge_in_hse06_ev": 2.56, "below_conduction_edge_in_hse06_ev": 1.92, "above_valence_edge_in_r2scan_ev": 1.89}, {"charges": "−1/−2", "above_valence_edge_in_hse06_ev": 2.93, "below_conduction_edge_in_hse06_ev": 1.55, "above_valence_edge_in_r2scan_ev": 2.36}], "vertical_levels": [{"from_charge": "+1", "to_charge": "0", "above_valence_edge_in_hse06_ev": 0.97, "below_conduction_edge_in_hse06_ev": 3.5}, {"from_charge": "0", "to_charge": "−1", "above_valence_edge_in_hse06_ev": 4.46, "below_conduction_edge_in_hse06_ev": 0.02}, {"from_charge": "−1", "to_charge": "0", "above_valence_edge_in_hse06_ev": 1.5, "below_conduction_edge_in_hse06_ev": 2.98}, {"from_charge": "−1", "to_charge": "−2", "above_valence_edge_in_hse06_ev": 3.77, "below_conduction_edge_in_hse06_ev": 0.71}, {"from_charge": "−2", "to_charge": "−1", "above_valence_edge_in_hse06_ev": 2.19, "below_conduction_edge_in_hse06_ev": 2.29}], "u_by_charge_in_hse06_ev": {"−1": 0.37}, "states_in_hse06": [{"charge": "+1", "unpaired_electrons": 1, "carriers": "on or beside the defect", "lowest_of_the_charges_tried_at_fermi_levels": "below 0.13 eV", "formation_energy_in_r2scan_ev": 3.93, "correction_included_in_hse06_ev": 0.38, "bonds_of_the_added_Sn": "N at 2.00, N at 2.04, N at 2.08, N at 2.08, N at 2.24 Å", "atoms_with_most_spin": [{"atom": "N13", "spin": 0.65, "from_the_added_atom_angstrom": 2.1, "bonds": "Si at 1.71, Si at 1.73, Sn at 2.08 Å"}, {"atom": "N15", "spin": 0.13, "from_the_added_atom_angstrom": 4.0, "bonds": "Si at 1.81, Si at 1.84, Si at 1.94 Å"}], "other_minima": [{"uncorrected_energy_over_this_in_hse06_ev": -0.45, "unpaired_electrons": 1, "carriers": "some trapped elsewhere in the film"}, {"uncorrected_energy_over_this_in_hse06_ev": 0.17, "unpaired_electrons": 1}], "unpaired_electrons_tried_in_either_method": [1], "starts": {"HSE06": 4, "r²SCAN": 16}, "largest_force_ev_per_angstrom": 0.037, "relaxed_positions_of_atoms_that_moved_over_0.15_angstrom": {"N13": [8.85, 4.67, 1.53], "N33": [9.49, 1.8, 0.33], "N64": [0.95, 2.63, 9.93], "Si88": [8.09, 4.43, 3.04], "Sn112": [10.36, 3.68, 0.49]}}, {"charge": "0", "unpaired_electrons": 0, "lowest_of_the_charges_tried_at_fermi_levels": "above 0.13 eV and below 2.56 eV", "formation_energy_in_r2scan_ev": 3.59, "bonds_of_the_added_Sn": "N at 1.99, N at 2.02, N at 2.06, N at 2.08, N at 2.26 Å", "other_minima": [{"uncorrected_energy_over_this_in_hse06_ev": 0.31, "unpaired_electrons": 0}], "unpaired_electrons_tried_in_either_method": [0], "starts": {"HSE06": 3, "r²SCAN": 10}, "largest_force_ev_per_angstrom": 0.005, "relaxed_positions_of_atoms_that_moved_over_0.15_angstrom": {"N10": [9.65, 4.93, 9.65], "N13": [8.73, 4.51, 1.41], "N33": [9.49, 1.73, 0.3], "N64": [0.94, 2.64, 9.94], "Si100": [0.43, 1.33, 0.06], "Sn112": [10.28, 3.65, 0.5]}}, {"charge": "−1", "unpaired_electrons": 1, "carriers": "on or beside the defect", "lowest_of_the_charges_tried_at_fermi_levels": "above 2.56 eV and below 2.93 eV", "formation_energy_in_r2scan_ev": 5.48, "correction_included_in_hse06_ev": -0.02, "bonds_of_the_added_Sn": "N at 2.07, N at 2.08, N at 2.15, N at 2.40 Å", "atoms_with_most_spin": [{"atom": "Sn112", "spin": 0.43}], "unpaired_electrons_tried_in_either_method": [1], "starts": {"HSE06": 1, "r²SCAN": 13}, "largest_force_ev_per_angstrom": 0.016, "relaxed_positions_of_atoms_that_moved_over_0.15_angstrom": {"N3": [0.44, -0.27, 9.52], "N10": [9.63, 4.96, 9.59], "N33": [9.38, 1.12, -0.28], "N42": [4.77, 9.35, 8.3], "N49": [6.94, 0.06, 9.4], "N54": [7.16, 0.95, 1.17], "N61": [8.77, 9.47, 7.82], "N64": [0.79, 2.69, 9.94], "Si77": [7.67, 1.48, 10.19], "Si87": [9.18, 10.04, 9.39], "Si100": [0.45, 1.32, 0.01], "Sn112": [10.89, 4.23, 0.58]}}, {"charge": "−2", "unpaired_electrons": 0, "carriers": "on or beside the defect", "lowest_of_the_charges_tried_at_fermi_levels": "above 2.93 eV", "formation_energy_in_r2scan_ev": 7.84, "correction_included_in_hse06_ev": 0.35, "bonds_of_the_added_Sn": "N at 2.12, N at 2.16, N at 2.29 Å", "unpaired_electrons_tried_in_either_method": [0, 2], "starts": {"HSE06": 1, "r²SCAN": 31}, "largest_force_ev_per_angstrom": 0.034, "relaxed_positions_of_atoms_that_moved_over_0.15_angstrom": {"N3": [0.43, -0.28, 9.51], "N10": [9.55, 4.94, 9.54], "N11": [8.5, 9.26, 0.18], "N33": [9.38, 1.1, -0.27], "N42": [4.77, 9.36, 8.29], "N49": [6.93, 0.06, 9.4], "N54": [7.16, 0.96, 1.17], "N61": [8.75, 9.46, 7.82], "N64": [0.79, 2.65, 9.88], "Si77": [7.67, 1.49, 10.19], "Si87": [9.18, 10.03, 9.4], "Si100": [0.45, 1.32, -0.01], "Sn112": [11.0, 4.33, 0.52]}}]}